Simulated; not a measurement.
{"film": "W", "face": "W(110)", "precursor": "W((CH3)3CN)2(N(CH3)2)2", "co_reactants": ["O3"], "about": "A calculated cycle of thermal atomic layer deposition (ALD), in growth on one face of the film itself, so it says nothing of nucleation on another material. Its values are calculated, and use a measurement only where they say so. The precursor and the process may never have been tried, and volatility wasn't calculated. * marks an adsorbed species, (g) a gas and (s) a solid. Formulas show which atoms are joined, and no multiple bonds.", "caveat": "In rev-vdW-DF2's tests of this slab with Cl, CO and an adatom, a finer k-mesh than the energies' moved an energy of adsorption by up to 0.04 eV (2.1%), a wider cell (where the site was the same) by 0.010 eV (0.5%), and more held layers by 0.02 eV (0.8%), where the percentages are of those energies' mean size.", "series": ["Thermal ALD on W(110) with O3, in which the metal's precursor changes", "Thermal ALD on W(110) from W((CH3)3CN)2(N(CH3)2)2, in which the co-reactant changes", "Thermal ALD from W((CH3)3CN)2(N(CH3)2)2 and O3, in which the film or its face changes"], "conditions": "W((CH3)3CN)2(N(CH3)2)2 at 10 Pa for 2 s, then O3 at 100 Pa for 10 s, each followed by 5 s in vacuum.", "method": {"slab": "The slab was cut from the crystal at rev-vdW-DF2's lattice (a = 3.172 Å), and is 6.7 Å thick, with its lowest 50% of atoms held.", "dft": "Plane-wave PAW DFT in our DFT code. Each adsorbed fragment and each step was calculated alone on a slab about 11 to 14 Å wide. Learned potentials proposed poses and paths, and rev-vdW-DF2 gave the structures and the adsorbates' harmonic vibrations. r²SCAN+rVV10, optB88-vdW and RPBE are single points on those. optB88-vdW is close kin to rev-vdW-DF2, so their agreement shows little. RPBE has no dispersion, and can leave a molecule unbound on those structures, which acts as a false barrier to its landing, so its kinetics means little for bulky precursors.", "network": "The steps were listed by rule: the loss of each ligand, the scissions of small fragments, chosen transfers of H and of ligands, and the ways to volatile products. A step outside that list may be faster. A metal complex or silane that any of our cycles doses is taken only in the pose in which it lands, even where a step makes it on the face. Some have a form that is lower by 0.2 to about 2 eV, so such a step can be far too slow. A larger ligand breaks down only by the one or two routes that a rough search with the learned potential PET-MAD found easiest, and takes H in one order. That choice matters: for one Ru precursor, adding other cycles' carbon fragments cut the growth 7 to 600 times, and the precursor's own deposition thousands of times.", "rates": "Harmonic transition-state theory, on the adsorbates' own modes less a saddle's lowest, with those under 50 cm⁻¹ raised to that, and ideal gases with their full entropy. There's no tunnelling, and equivalent paths count once. Diffusion and a molecule's landing in its adsorbed state are assumed to have no barrier. An atom joins or leaves a solid, with no barrier, as a bare adatom. On a flat face a lone one usually lies well above the solid, so the last ligand may leave more easily at a real step or island. A metal atom can also do so with one of the face's O, as at a kink, and in a further run with one halogen. Either can give etching, which may or may not be real. Where DFT's layers of a compound film's own elements, or of Al or Zn, gather into islands, atoms also pass straight between those and the solids, which can speed etching as well as growth, though a step's values are a lone adatom's. Other atoms first have to leave theirs.", "simulation": "Our own mean-field rate equations, with 15 sites a nm² and nothing fitted to measurements, ran from the clean face for up to 100 cycles. Residues can go on building up for thousands, so even a growth that isn't marked as still changing may later fall, or stop. By-products never return, one with a metal, Si or B but no C or H leaves no faster than its vapour pressure in that functional allows (where it isn't also a reactant, and the calculated solids and 100 Pa of O2 can make it up; RPBE's is often many powers of ten above the others', and can give false etching), and the face keeps its structure. In a cycle, residues stay on top and block the face, and a solid that their chemical potentials favour is only noted. The precursor was also run by itself, on the steps that all its cycles on this face share, and once more with its metal's carbides, nitrides, oxides and phosphides free to grow and one atomic layer of the film within reach. Any carbon of its own can also become graphite, with no barrier, in a third such run, and in no other. In those three its own O, and its N except on a nitride, are crowded as its other fragments are. No other solid has a surface of its own, so the model can miss the growth of an oxide that ends a real window. The cycles ended sooner only where they repeated exactly, or were very slow to integrate. Any others are marked as still changing if their deposit varied by over 5% plus 0.005 atoms a nm² in the last 30, unless they swing. A swing's mean can depend on the time steps. Bare foreign adatoms that are under 1e-20 a site name no solid, unless the face also holds islands of them, or bare carbon chains.", "crowding": "A fragment's binding weakens as in DFT's layers of it, or of one with the same two or more atoms other than H, and steeply beyond the densest, which a small cell can make too sharp for a large ligand. Any other, and NH3, is raised by the layer's spreading pressure times its van der Waals footprint, and if it's volatile by at most its binding. Any attraction in DFT's layers is left out, unless single atoms gather into islands. A gas with a calculated vapour pressure counts as volatile above 1e-4 Pa, a sharp switch that can itself start or stop the growth. Only this cycle's own layers lend their curves, so another cycle on this face may crowd the same fragment differently. A molecule that may lie on top of the layer takes almost no room, so one that evaporates slowly can pile up past a layer. A metal complex's saddle is raised as its reactants are, and any other by the mean of its two sides. There are no hydrogen bonds between unlike species, so NH3 and H2O are hindered too much. In 5678 of our rev-vdW-DF2 calculations of a fragment or a saddle in a layer of another, made after this rule was chosen, the mean rise was 0.52 eV, and 0.80 eV by this rule, whose mean error was 0.50 eV (77% of the rises' mean size). 40% of those layers were of O, CO, Cl or F, and 75% on pure metals. A full layer can jam, since a step's products need their whole size in it, which can give a false lack of growth. Growth can be very sensitive to those sizes: making one residue 7% smaller cut one cycle's a hundredfold, and giving fragments that differ only in H their own sizes, in place of one, moved some onsets by over 200 K, in several functionals alike. The model also assumes that H crowds only H, that bare metal atoms crowd only each other, that a co-reactant's own O, N, halogen, Si, B, Al or Zn species crowd only each other (but for O beside a halide or oxide precursor), and that all the rest crowd each other. In DFT's layers those groups do crowd each other. The assumption stands in for a real layer's defects and for reactions on top of it, so the groups' amounts can add up to more than a real face holds. One further run has a single group. Where a layer was calculated in two cells, and its lone fragment binds more strongly in the wider one than in the narrower, that gain is left out, as is any smaller repulsion."}, "checks_against_measurements": ["This model missed our pass mark against published processes (70% of each outcome right, and temperatures within 50 K, better than guessing their median and 75% in order). So did an earlier version, whose cases guided its changes. It ran at its own doses, on flat faces, and is fitted to no case, but wasn't built blind to any. Growth counted, self-limited or not, at any temperature that the paper tried, unless one foreign solid stayed favoured. The figures are rev-vdW-DF2's. Its new cases are too few for a pass. Of 6 processes that grew the metal, it grew it in 3, but all of those are just old cases with one more dose. In 6 that grew an oxide or a nitride, it grew no metal, but nothing else either. For 7 precursors, its temperatures of decomposition were a mean 219 K from the published ones (42% of the absolute temperature; +162 K with its sign), or 120 K (23%; +40 K) if their carbon can become graphite, against 85 K for guessing their median. Many of the published ones are only upper bounds, and one is disputed. On the old cases, which are no test of the changes, it grew the metal in 19 of the 24 that did (RPBE in 4, and rev-vdW-DF2 in 2 if every adsorbate crowds every other), and wrongly in 3 of the 11 that didn't. It was off by 78 K (16%; +58 K) in 18 lowest reported temperatures of growth, against 47 K for guessing, and by 267 K (50%; +255 K) in 8 of decomposition, or 126 K (24%; +37 K) with graphite, against 86 K. Temperatures outside 50 to 650 °C count as those ends, and without graphite 9 of the 15 precursors didn't decompose below 650 °C. Most of the processes that grew the metal burn the ligands of Ru, Rh or Ir, and none confirms the model's growth from a chloride, or of a silicide or an aluminide.", "The model also missed our pass mark on published processes for Co, Cu, Ni, Pt, W and four nitrides, with no silicide or aluminide among them. They were listed beforehand, but the model was then changed after runs on closely related cycles, and a few weren't calculated. In rev-vdW-DF2 it grew the metal in 13 of 15 that did (7 if every adsorbate crowds every other, and 4 in RPBE), though two of those were only a Cu precursor's own decomposition. The count stayed at 13 until more of nitrogen's steps were added, which made it 14, but that came after these results had been seen, so the gain is no test. It grew the metal in just 2 of 12 more that had been set aside as poorer tests. It grew a conducting nitride in 2 of 10 that did, and only from 450 °C. Of 28 that gave an oxide, another nitride or nothing, it wrongly grew the conductor in 11 (4 with that crowding), and nothing in 14. With O₂ or O₃ as the only co-reactant, all 12 processes of Co, Cu, Ni and W really gave oxides, but it gave the metal in 7. It was off by a mean 122 K (23% of the absolute temperature; +89 K with its sign) in 11 lowest reported temperatures of growth, most of all on the nitrides, against 79 K for guessing their median. In 11 temperatures of decomposition, many only bounds and none on Cu or Ni, it was off by 264 K (51%; +264 K), or 135 K (26%; +84 K) with graphite, against 66 K. Those figures count as 650 °C the 2 that didn't grow below that, and the 7 that didn't decompose (1 with graphite).", "Against the tabulated enthalpies of 26 whole reactions of 12 precursors (halides, carbonyls and RuO₄), for each molecule of precursor, the mean absolute error was 1.57 eV (47% of the mean size) in rev-vdW-DF2, 1.59 (47%) in r²SCAN+rVV10, 1.94 (57%) in optB88-vdW and 1.76 (52%) in RPBE. Every one was too far uphill in every method, so the methods' spread doesn't show this error. VASP repeated three of them in all but RPBE, and was a further 0.05 to 0.36 eV uphill (2% to 13% of the error). In rev-vdW-DF2, 93 differences between them of over 0.3 eV (5.1 on average) were 15% off, and 95% had the right sign. So rev-vdW-DF2 missed our pass mark (0.5 eV and 15%). For 3 that burn two precursors' ligands, the mean absolute error was 5.53 eV (8.9% of the mean size) in rev-vdW-DF2, 4.46 (7.1%) in r²SCAN+rVV10, 5.67 (9.1%) in optB88-vdW and 4.88 (7.8%) in RPBE. So rev-vdW-DF2 missed our pass mark (the same).", "Against 15 barriers of small molecules on Ru, Rh, Ir and NiAl, derived from measurements (three are those of functionals that match molecular beams, one of them RPBE), the mean absolute error was 0.41 eV (46% of the mean size) in rev-vdW-DF2, 0.50 (55%) in r²SCAN+rVV10, 0.35 (39%) in optB88-vdW and 0.16 (18%) in RPBE. On average rev-vdW-DF2 put the 7 from the gas 0.56 eV (77%) too low, the 5 splittings on the surface 0.29 eV (31%) too low and the 3 recombinations 0.28 eV (22%) too high. In rev-vdW-DF2, 29 differences between them of over 0.2 eV (0.87 on average) were 58% off, and 86% had the right sign. So rev-vdW-DF2 missed our pass mark (0.2 eV and 25%, with differences under 50% off and 85% right in sign). RPBE met it. Trends between faces are barely tested. No measured case had a halogen, a precursor or a large ligand, or was on Mo or a silicide.", "Against 9 binding energies of H, O and small molecules on Ru, Rh and Ir, derived from measurements, the mean absolute error was 0.33 eV (29% of the mean size) in rev-vdW-DF2, 0.49 (43%) in r²SCAN+rVV10, 0.33 (29%) in optB88-vdW and 0.29 (25%) in RPBE. In rev-vdW-DF2, all of them were too strong. RPBE's error is mostly that of NH₃ and two alkanes, which it binds too weakly or not at all. In rev-vdW-DF2, 7 differences between them of over 0.2 eV (0.61 on average) were 25% off, and 100% had the right sign. So rev-vdW-DF2 missed our pass mark (0.2 eV and 25%, with differences under 50% off and 85% right in sign). Trends between faces are barely tested. No measured case had a halogen, a precursor or a large ligand, or was on Mo or a compound."], "this_network": {"fragments": 101, "steps": {"with a saddle": 186, "with no saddle on their lowest proposed path": 3, "with an estimated top": 2, "dropped, since a fragment of theirs falls apart by itself": 1}, "layers": 18}, "how_steps_are_given": "Each functional's list is the reaction energy and the barrier (electronic, in eV), and log10 of the rate constant per second at 200, 300 and 400 °C. All are for the bare face, and count from reactants that lie apart, so crowding changes them. A rate is the constant times each reactant's coverage, and a landing's is for one site at its dose's pressure. The bonds and the prefactor are rev-vdW-DF2's, and the prefactor goes with the electronic barrier at 300 °C. The lists of fastest steps rank only scissions, chosen transfers and desorption, and not additions or most other reverse steps, which may be faster.", "cycle": {"simulation": "rev-vdW-DF2's at 475 °C", "outcome": "self-limited growth", "its last cycle's balance for each W atom, to two figures, without traces but with side reactions, which an endless supply of gas can make huge": "W((CH3)3CN)2(N(CH3)2)2(g) + 4.8e+07 O3(g) → W(s) + 8.5 CO2(g) + 3.5 CO(g) + 15 H2(g) + 2 N2(g) + 0.047 NO(g) + 7.2e+07 O2(g)", "route": "One closed route along that cycle's net flows, for one unit of W. Others run beside it, so its net reaction needn't be the balance.", "net": {"reaction": "W((CH3)3CN)2(N(CH3)2)2(g) + 12 O3(g) → W(s) + 12 CO(g) + 15 H2(g) + 2 N2(g) + 12 O2(g)", "electronic energy, and free energy at 200, 300 and 400 °C with each gas at 1 bar, in eV": {"rev-vdW-DF2": [-18.57, -40.81, -44.71, -48.6], "r²SCAN+rVV10": [-22.25, -44.49, -48.39, -52.28], "optB88-vdW": [-19.99, -42.24, -46.13, -50.02], "RPBE": [-22.86, -45.1, -49.0, -52.89]}, "agreement": "The functionals agree on the sign at 300 °C, where they differ by up to 4.29 eV, or 9% of its mean size.", "by_other_methods": {"about": "Enthalpy at 298 K, partly from measurement. The gases and the solid's free atoms are in each method, in Gaussians, with rev-vdW-DF2's vibrations. The atoms condense by their elements' measured enthalpies of sublimation (CRC Handbook, 2000), and a compound forms from its elements in rev-vdW-DF2. It has no spin–orbit coupling, whose lowering of a heavy atom would put deposition further downhill. No rate or simulation uses it. Against the tabulated enthalpies of 12 reductions of gaseous halides and oxides by H₂, the mean absolute error was 0.46 eV (20% of the mean size) in ωB97M-V, 0.55 (23%) in ωB97M(2) and 0.35 (15%) in CCSD(T). So ωB97M-V missed our pass mark (0.5 eV and 15%). On the 26 reactions by which the slabs' methods were checked, the mean absolute error was 0.72 eV (21% of the mean size) in ωB97M-V, 0.85 (25%) in ωB97M(2) and 0.32 (9.4%) in CCSD(T). On the 3 that burn ligands, the mean absolute error was 1.68 eV (2.7% of the mean size) in ωB97M-V, 1.68 (2.7%) in ωB97M(2) and 0.32 (2.1%) in CCSD(T) (on the 1 that gave a value). No scored case had Rh or Ir.", "enthalpy_at_25_°C_eV": {"ωB97M-V": -33.79, "ωB97M(2)": -32.77}}}, "doses": [{"dose": "W((CH3)3CN)2(N(CH3)2)2", "sum": "W((CH3)3CN)2(N(CH3)2)2(g) + 12 O* → W(s) + 12 CO(g) + 15 H2(g) + 2 N2(g)", "steps": [{"step": "W((CH3)3CN)2(N(CH3)2)2(g) → W((CH3)3CN)2(N(CH3)2)2*", "rev-vdW-DF2": [-4.58, 0.0, 3.6, 3.6, 3.5], "r²SCAN+rVV10": [-5.2, 0.0, 3.6, 3.6, 3.5], "optB88-vdW": [-4.61, 0.0, 3.6, 3.6, 3.5], "RPBE": [-0.61, 0.0, -0.2, -1.4, -2.1]}, {"step": "W((CH3)3CN)2(N(CH3)2)2* → W((CH3)3CN)2(N(CH3)2)* + N(CH3)2*", "rev-vdW-DF2": [-0.97, 0.19, 12.0, 12.3, 12.5], "r²SCAN+rVV10": [-1.11, 0.18, 12.1, 12.4, 12.6], "optB88-vdW": [-0.86, 0.2, 11.9, 12.2, 12.5], "RPBE": [-1.41, 0.0, 13.0, 13.1, 13.1], "bonds_at_the_saddle": "W–N 3.57 Å", "log10_prefactor": 14.0}, {"step": "W((CH3)3CN)2(N(CH3)2)* → W((CH3)3CN)2* + N(CH3)2*", "rev-vdW-DF2": [-0.44, 0.96, 2.8, 4.5, 5.7], "r²SCAN+rVV10": [-0.4, 1.01, 2.3, 4.1, 5.3], "optB88-vdW": [-0.46, 1.0, 2.4, 4.1, 5.4], "RPBE": [-0.55, 1.39, -1.8, 0.7, 2.5], "bonds_at_the_saddle": "W–N 2.59 Å", "log10_prefactor": 12.9}, {"step": "W((CH3)3CN)2* → W(CH3C(CH2)(CH3)N)((CH3)3CN)* + H*", "rev-vdW-DF2": [-0.76, 0.68, 6.2, 7.1, 7.8], "r²SCAN+rVV10": [-1.08, 0.5, 8.2, 8.8, 9.2], "optB88-vdW": [-0.46, 0.98, 3.1, 4.5, 5.6], "RPBE": [0.06, 1.5, -2.4, 0.0, 1.7], "bonds_at_the_saddle": "C–H 1.41 Å", "log10_prefactor": 13.2}, {"step": "W(CH3C(CH2)(CH3)N)((CH3)3CN)* → W((CH3)3CN)* + CH3C(CH2)(CH3)N*", "rev-vdW-DF2": [-0.15, 0.86, 5.2, 6.9, 8.0], "r²SCAN+rVV10": [-0.23, 1.01, 3.6, 5.5, 6.9], "optB88-vdW": [-0.17, 0.74, 6.5, 7.9, 8.9], "RPBE": [-0.37, 0.4, 10.2, 10.9, 11.5], "bonds_at_the_saddle": "W–C 3.19 Å", "log10_prefactor": 14.5}, {"step": "W((CH3)3CN)* → W(CH3C(CH2)(CH3)N)* + H*", "rev-vdW-DF2": [-0.2, 0.68, 6.5, 7.6, 8.3], "r²SCAN+rVV10": [-0.3, 0.7, 6.3, 7.4, 8.2], "optB88-vdW": [-0.15, 0.75, 5.8, 7.0, 7.8], "RPBE": [-0.17, 0.72, 6.1, 7.2, 8.0], "bonds_at_the_saddle": "C–H 1.49 Å", "log10_prefactor": 13.5}, {"step": "W(CH3C(CH2)(CH3)N)* → W* + CH3C(CH2)(CH3)N*", "rev-vdW-DF2": [-0.29, 0.15, 11.0, 11.3, 11.5], "r²SCAN+rVV10": [-0.36, 0.14, 11.1, 11.4, 11.6], "optB88-vdW": [-0.22, 0.16, 10.8, 11.1, 11.4], "RPBE": [-0.25, 0.21, 10.4, 10.8, 11.0], "bonds_at_the_saddle": "W–C 2.58 Å", "log10_prefactor": 12.6}, {"step": "CH3C(CH2)(CH3)N* → CH3C(CH3)N* + CH2*", "times": "2", "rev-vdW-DF2": [-0.38, 0.55, 8.2, 9.2, 9.8], "r²SCAN+rVV10": [-0.45, 0.53, 8.4, 9.3, 9.9], "optB88-vdW": [-0.34, 0.59, 7.8, 8.8, 9.5], "RPBE": [-0.37, 0.59, 7.7, 8.7, 9.5], "bonds_at_the_saddle": "C–C 2.09 Å", "log10_prefactor": 14.0}, {"step": "CH3C(CH3)N* → CH3C(CH2)N* + H*", "times": "2", "rev-vdW-DF2": [-0.7, 0.57, 8.0, 8.9, 9.5], "r²SCAN+rVV10": [-0.9, 0.59, 7.8, 8.7, 9.3], "optB88-vdW": [-0.58, 0.65, 7.2, 8.2, 8.9], "RPBE": [-0.59, 0.64, 7.3, 8.3, 9.0], "bonds_at_the_saddle": "C–H 1.54 Å", "log10_prefactor": 13.9}, {"step": "CH3C(CH2)N* → CH3C(CH)N* + H*", "times": "2", "rev-vdW-DF2": [-0.54, 0.35, 10.4, 10.9, 11.2], "r²SCAN+rVV10": [-0.64, 0.35, 10.4, 10.9, 11.3], "optB88-vdW": [-0.54, 0.39, 10.0, 10.6, 11.0], "RPBE": [-0.55, 0.37, 10.2, 10.7, 11.1], "bonds_at_the_saddle": "C–H 1.53 Å", "log10_prefactor": 14.0}, {"step": "CH3C(CH)N* → CH3CN* + CH*", "times": "2", "rev-vdW-DF2": [-0.93, 0.64, 7.1, 8.2, 8.9], "r²SCAN+rVV10": [-1.23, 0.55, 8.1, 9.0, 9.6], "optB88-vdW": [-0.84, 0.73, 6.1, 7.3, 8.2], "RPBE": [-0.96, 0.71, 6.3, 7.6, 8.4], "bonds_at_the_saddle": "C–C 1.91 Å", "log10_prefactor": 13.8}, {"step": "N(CH3)2* → CH3NCH2* + H*", "times": "2", "rev-vdW-DF2": [-0.93, 0.49, 8.7, 9.4, 9.9], "r²SCAN+rVV10": [-1.16, 0.49, 8.6, 9.3, 9.8], "optB88-vdW": [-0.8, 0.57, 7.8, 8.7, 9.3], "RPBE": [-0.86, 0.54, 8.1, 8.9, 9.5], "bonds_at_the_saddle": "C–H 1.47 Å", "log10_prefactor": 13.7}, {"step": "CH3NCH2* → CH3NCH* + H*", "times": "2", "rev-vdW-DF2": [-0.7, 0.27, 11.2, 11.6, 11.9], "r²SCAN+rVV10": [-0.89, 0.28, 11.1, 11.5, 11.8], "optB88-vdW": [-0.64, 0.3, 11.0, 11.4, 11.7], "RPBE": [-0.67, 0.29, 11.0, 11.4, 11.7], "bonds_at_the_saddle": "C–H 1.63 Å", "log10_prefactor": 14.0}, {"step": "CH3NCH* → CH3N* + CH*", "times": "2", "rev-vdW-DF2": [-1.26, 0.59, 7.2, 8.2, 8.9], "r²SCAN+rVV10": [-1.36, 0.69, 6.2, 7.4, 8.2], "optB88-vdW": [-1.29, 0.53, 7.8, 8.7, 9.4], "RPBE": [-1.3, 0.57, 7.4, 8.4, 9.1], "bonds_at_the_saddle": "C–N 2.00 Å", "log10_prefactor": 13.4}, {"step": "CH3CN* → CH2CN* + H*", "times": "2", "rev-vdW-DF2": [0.31, 0.92, 4.6, 6.1, 7.1], "r²SCAN+rVV10": [0.25, 0.96, 4.1, 5.7, 6.8], "optB88-vdW": [0.38, 1.0, 3.7, 5.4, 6.5], "RPBE": [0.41, 1.05, 3.2, 4.9, 6.1], "bonds_at_the_saddle": "C–H 1.59 Å", "log10_prefactor": 14.1}, {"step": "CH2CN* → CHCN* + H*", "times": "2", "rev-vdW-DF2": [-0.27, 0.78, 6.0, 7.2, 8.1], "r²SCAN+rVV10": [-0.45, 0.71, 6.8, 7.9, 8.6], "optB88-vdW": [-0.16, 0.89, 4.8, 6.2, 7.2], "RPBE": [-0.13, 0.92, 4.5, 6.0, 7.0], "bonds_at_the_saddle": "C–H 1.43 Å", "log10_prefactor": 14.1}, {"step": "CHCN* → CN* + CH*", "times": "2", "rev-vdW-DF2": [-1.27, 0.35, 9.8, 10.4, 10.8], "r²SCAN+rVV10": [-1.48, 0.36, 9.7, 10.3, 10.8], "optB88-vdW": [-1.31, 0.33, 10.0, 10.6, 11.0], "RPBE": [-1.34, 0.35, 9.8, 10.4, 10.8], "bonds_at_the_saddle": "C–C 1.94 Å", "log10_prefactor": 13.5}, {"step": "CH3N* → CH2N* + H*", "times": "2", "rev-vdW-DF2": [-0.19, 0.52, 8.1, 8.8, 9.3], "r²SCAN+rVV10": [-0.3, 0.49, 8.4, 9.1, 9.6], "optB88-vdW": [-0.13, 0.6, 7.2, 8.1, 8.7], "RPBE": [-0.11, 0.62, 7.0, 7.9, 8.6], "bonds_at_the_saddle": "C–H 1.56 Å", "log10_prefactor": 13.4}, {"step": "CH2N* → HCN* + H*", "times": "2", "rev-vdW-DF2": [-0.84, 0.38, 10.5, 10.9, 11.3], "r²SCAN+rVV10": [-1.12, 0.27, 11.6, 11.9, 12.1], "optB88-vdW": [-0.72, 0.49, 9.3, 10.0, 10.5], "RPBE": [-0.79, 0.45, 9.7, 10.3, 10.7], "bonds_at_the_saddle": "C–H 1.45 Å", "log10_prefactor": 14.3}, {"step": "HCN* → CN* + H*", "times": "2", "rev-vdW-DF2": [-0.06, 1.19, 2.1, 4.1, 5.5], "r²SCAN+rVV10": [-0.16, 1.24, 1.5, 3.6, 5.1], "optB88-vdW": [-0.03, 1.22, 1.8, 3.8, 5.3], "RPBE": [-0.04, 1.24, 1.5, 3.6, 5.1], "bonds_at_the_saddle": "C–H 1.61 Å", "log10_prefactor": 14.5}, {"step": "CN* → C* + N*", "times": "4", "rev-vdW-DF2": [-0.63, 1.5, -2.3, 0.4, 2.3], "r²SCAN+rVV10": [-0.75, 1.57, -3.1, -0.3, 1.8], "optB88-vdW": [-0.63, 1.48, -2.1, 0.6, 2.5], "RPBE": [-0.54, 1.49, -2.2, 0.5, 2.4], "bonds_at_the_saddle": "C–N 1.85 Å", "log10_prefactor": 13.6}, {"step": "CH2* → CH* + H*", "times": "2", "rev-vdW-DF2": [-0.88, 0.18, 11.9, 12.1, 12.2], "r²SCAN+rVV10": [-1.08, 0.09, 12.8, 12.9, 12.9], "optB88-vdW": [-0.86, 0.22, 11.4, 11.7, 11.9], "RPBE": [-0.92, 0.15, 12.2, 12.3, 12.5], "bonds_at_the_saddle": "C–H 1.46 Å", "log10_prefactor": 13.7}, {"step": "CH* → C* + H*", "times": "8", "rev-vdW-DF2": [0.11, 1.28, 0.6, 2.8, 4.4], "r²SCAN+rVV10": [0.01, 1.27, 0.7, 2.9, 4.4], "optB88-vdW": [0.17, 1.33, 0.1, 2.3, 4.0], "RPBE": [0.25, 1.32, 0.2, 2.5, 4.1], "bonds_at_the_saddle": "C–H 1.58 Å", "log10_prefactor": 14.1}, {"step": "C* + O* → CO*", "times": "12", "rev-vdW-DF2": [1.85, 2.49, -13.0, -8.4, -5.2], "r²SCAN+rVV10": [2.06, 2.76, -15.9, -10.8, -7.2], "optB88-vdW": [1.81, 2.45, -12.6, -8.0, -4.9], "RPBE": [1.53, 2.36, -11.6, -7.2, -4.2], "bonds_at_the_saddle": "C–O 1.88 Å", "log10_prefactor": 13.5}, {"step": "CO* → CO(g)", "times": "12", "rev-vdW-DF2": [2.05, 2.05, -5.1, -1.4, 1.2], "r²SCAN+rVV10": [2.33, 2.33, -8.1, -3.9, -1.0], "optB88-vdW": [1.95, 1.95, -4.0, -0.5, 1.9], "RPBE": [1.52, 1.52, 0.5, 3.2, 5.1], "log10_prefactor": 16.6}, {"step": "2 H* → H2*", "times": "15", "rev-vdW-DF2": [1.03, 1.07, 2.5, 4.6, 6.0], "r²SCAN+rVV10": [1.21, 1.23, 0.6, 3.0, 4.8], "optB88-vdW": [1.0, 1.05, 2.8, 4.7, 6.1], "RPBE": [1.01, 1.06, 2.7, 4.7, 6.1], "bonds_at_the_saddle": "H–H 1.05 Å", "log10_prefactor": 14.0}, {"step": "H2* → H2(g)", "times": "15", "rev-vdW-DF2": [0.43, 0.43, 10.3, 11.0, 11.5], "r²SCAN+rVV10": [0.58, 0.58, 8.8, 9.7, 10.4], "optB88-vdW": [0.37, 0.37, 11.0, 11.5, 11.9], "RPBE": [0.25, 0.25, 12.2, 12.6, 12.8], "log10_prefactor": 14.8}, {"step": "2 N* → N2*", "times": "2", "rev-vdW-DF2": [2.17, 2.52, -13.3, -8.6, -5.3], "r²SCAN+rVV10": [2.31, 2.74, -15.6, -10.6, -7.0], "optB88-vdW": [2.24, 2.54, -13.4, -8.8, -5.5], "RPBE": [2.15, 2.49, -12.9, -8.3, -5.1], "bonds_at_the_saddle": "N–N 1.79 Å", "log10_prefactor": 13.5}, {"step": "N2* → N2(g)", "times": "2", "rev-vdW-DF2": [1.7, 1.7, -1.6, 1.5, 3.6], "r²SCAN+rVV10": [2.02, 2.02, -5.1, -1.4, 1.2], "optB88-vdW": [1.55, 1.55, 0.0, 2.8, 4.8], "RPBE": [0.9, 0.9, 6.9, 8.5, 9.7], "log10_prefactor": 16.4}, {"step": "W* → W(s)", "reaction_energy_eV": {"rev-vdW-DF2": -1.3, "r²SCAN+rVV10": -1.36, "optB88-vdW": -1.22, "RPBE": -1.2}}]}, {"dose": "O3", "sum": "12 O3(g) → 12 O2(g) + 12 O*", "steps": [{"step": "O3(g) → O2* + O*", "times": "12", "note": "No minimum was found for O3*, whose pieces stand for it.", "rev-vdW-DF2": [-7.22, 0.0, 5.1, 5.0, 5.0], "r²SCAN+rVV10": [-7.71, 0.0, 5.1, 5.0, 5.0], "optB88-vdW": [-7.33, 0.0, 5.1, 5.0, 5.0], "RPBE": [-6.45, 0.0, 5.1, 5.0, 5.0]}, {"step": "O2* → O2(g)", "times": "12", "rev-vdW-DF2": [1.62, 1.62, -0.9, 2.0, 4.0], "r²SCAN+rVV10": [1.41, 1.41, 1.3, 3.8, 5.5], "optB88-vdW": [1.65, 1.65, -1.2, 1.7, 3.7], "RPBE": [1.17, 1.17, 3.9, 5.9, 7.3], "log10_prefactor": 16.2}]}]}, "competing_reactions": {"fastest_steps_of_each_reactant_and_ligand": {"W((CH3)3CN)2(N(CH3)2)2*": [{"step": "W((CH3)3CN)2(N(CH3)2)2* → W((CH3)3CN)2(N(CH3)2)* + N(CH3)2*", "values": "as above"}, {"step": "W((CH3)3CN)2(N(CH3)2)2* → W(CH3C(CH2)(CH3)N)((CH3)3CN)(N(CH3)2)2* + H*", "rev-vdW-DF2": [-0.68, 0.55, 8.5, 9.3, 9.8], "r²SCAN+rVV10": [-0.81, 0.58, 8.1, 9.0, 9.6], "optB88-vdW": [-0.56, 0.64, 7.5, 8.5, 9.2], "RPBE": [-0.55, 0.68, 7.1, 8.2, 8.9], "bonds_at_the_saddle": "C–H 1.51 Å", "log10_prefactor": 14.1}, {"step": "W((CH3)3CN)2(N(CH3)2)2* → W((CH3)3CN)2(CH3NCH2)(N(CH3)2)* + H*", "rev-vdW-DF2": [-1.07, 0.54, 8.3, 9.1, 9.7], "r²SCAN+rVV10": [-1.29, 0.51, 8.5, 9.3, 9.8], "optB88-vdW": [-0.92, 0.7, 6.6, 7.7, 8.5], "RPBE": [-1.03, 0.88, 4.7, 6.1, 7.1], "bonds_at_the_saddle": "C–H 1.54 Å", "log10_prefactor": 13.8}, {"step": "W((CH3)3CN)2(N(CH3)2)2* → W((CH3)3CN)2(N(CH3)2)2(g)", "rev-vdW-DF2": [4.58, 4.58, -25.4, -16.9, -10.9], "r²SCAN+rVV10": [5.2, 5.2, -32.0, -22.3, -15.5], "optB88-vdW": [4.61, 4.61, -25.8, -17.2, -11.1], "RPBE": [0.61, 0.61, 13.0, 13.1, 13.1], "log10_prefactor": 23.4}], "(CH3)3CN*": [{"step": "(CH3)3CN* → CH3C(CH2)(CH3)N* + H*", "rev-vdW-DF2": [-0.32, 0.85, 5.2, 6.5, 7.4], "r²SCAN+rVV10": [-0.48, 0.87, 5.0, 6.4, 7.3], "optB88-vdW": [-0.18, 0.95, 4.1, 5.6, 6.7], "RPBE": [-0.12, 0.98, 3.8, 5.3, 6.4], "bonds_at_the_saddle": "C–H 1.56 Å", "log10_prefactor": 14.0}, {"step": "(CH3)3CN* + O* → CH3C(CH2)(CH3)N* + OH*", "rev-vdW-DF2": [0.97, 1.61, -3.7, -0.9, 1.0], "r²SCAN+rVV10": [0.93, 1.66, -4.2, -1.4, 0.6], "optB88-vdW": [1.09, 1.7, -4.7, -1.7, 0.3], "RPBE": [1.17, 1.8, -5.7, -2.6, -0.4], "bonds_at_the_saddle": "C–H 1.56 Å, H–O 1.13 Å", "log10_prefactor": 13.2}], "N(CH3)2*": [{"step": "N(CH3)2* → CH3NCH2* + H*", "values": "as above"}]}, "the_precursor_alone": {"about": "One dose and purge of the precursor on the clean face at 400 °C, in rev-vdW-DF2's simulation.", "gases_given_off_less_taken_up_per_nm2": {"H2(g)": 11, "W((CH3)3CN)2(N(CH3)2)2(g)": -0.76, "N2(g)": 0.04, "CH3C(CH2)CH3(g)": 0.0084}, "left_on_each_nm2": {"C2*": 4.5, "N*": 2.9, "C*": 0.061}, "one_of_its_routes": "W((CH3)3CN)2(N(CH3)2)2(g) → W(s) + 15 H2(g) + 6 C2* + 4 N*", "steps": [{"step": "W((CH3)3CN)2(N(CH3)2)2(g) → W((CH3)3CN)2(N(CH3)2)2*", "values": "as above"}, {"step": "W((CH3)3CN)2(N(CH3)2)2* → W((CH3)3CN)2(N(CH3)2)* + N(CH3)2*", "values": "as above"}, {"step": "W((CH3)3CN)2(N(CH3)2)* → W((CH3)3CN)2* + N(CH3)2*", "values": "as above"}, {"step": "W((CH3)3CN)2* → W(CH3C(CH2)(CH3)N)((CH3)3CN)* + H*", "values": "as above"}, {"step": "W(CH3C(CH2)(CH3)N)((CH3)3CN)* → W((CH3)3CN)* + CH3C(CH2)(CH3)N*", "values": "as above"}, {"step": "W((CH3)3CN)* → W(CH3C(CH2)(CH3)N)* + H*", "values": "as above"}, {"step": "W(CH3C(CH2)(CH3)N)* → W* + CH3C(CH2)(CH3)N*", "values": "as above"}, {"step": "CH3C(CH2)(CH3)N* → CH3C(CH3)N* + CH2*", "times": "2", "values": "as above"}, {"step": "CH3C(CH3)N* → CH3C(CH2)N* + H*", "times": "2", "values": "as above"}, {"step": "CH3C(CH2)N* → CH3C(CH)N* + H*", "times": "2", "values": "as above"}, {"step": "CH3C(CH)N* → CH3CN* + CH*", "times": "2", "values": "as above"}, {"step": "N(CH3)2* → CH3NCH2* + H*", "times": "2", "values": "as above"}, {"step": "CH3NCH2* → CH3NCH* + H*", "times": "2", "values": "as above"}, {"step": "CH3NCH* → CH3N* + CH*", "times": "2", "values": "as above"}, {"step": "CH3CN* → CH2CN* + H*", "times": "2", "values": "as above"}, {"step": "CH2CN* → CHCN* + H*", "times": "2", "values": "as above"}, {"step": "CHCN* → CN* + CH*", "times": "2", "values": "as above"}, {"step": "CH3N* → CH2N* + H*", "times": "2", "values": "as above"}, {"step": "CH2N* → HCN* + H*", "times": "2", "values": "as above"}, {"step": "HCN* → CH* + N*", "times": "2", "rev-vdW-DF2": [-0.8, 0.97, 3.3, 5.0, 6.3], "r²SCAN+rVV10": [-0.92, 1.04, 2.6, 4.5, 5.8], "optB88-vdW": [-0.84, 0.92, 3.9, 5.5, 6.7], "RPBE": [-0.83, 0.98, 3.2, 5.0, 6.2], "bonds_at_the_saddle": "C–N 2.00 Å", "log10_prefactor": 13.6}, {"step": "CN* → C* + N*", "times": "2", "values": "as above"}, {"step": "CH2* → CH* + H*", "times": "2", "values": "as above"}, {"step": "CH* → C* + H*", "times": "10", "values": "as above"}, {"step": "2 C* → C2*", "times": "6", "rev-vdW-DF2": [-0.17, 1.71, -4.8, -1.7, 0.5], "r²SCAN+rVV10": [-0.07, 1.87, -6.5, -3.1, -0.7], "optB88-vdW": [-0.24, 1.65, -4.1, -1.1, 1.0], "RPBE": [-0.37, 1.5, -2.5, 0.2, 2.2], "bonds_at_the_saddle": "C–C 2.04 Å", "log10_prefactor": 13.4}, {"step": "2 H* → H2*", "times": "15", "values": "as above"}, {"step": "H2* → H2(g)", "times": "15", "values": "as above"}, {"step": "W* → W(s)", "values": "as above"}]}, "by_thermodynamics": {"about": "Each reactant's most favourable overall reaction by itself or with the film, whatever its rate, among the calculated solids and this network's gases, by rev-vdW-DF2's free energy at 300 °C.", "W((CH3)3CN)2(N(CH3)2)2": {"reaction": "19 W(s) + W((CH3)3CN)2(N(CH3)2)2(g) → 4 W2N(s) + 12 WC(s) + 15 H2(g)", "electronic energy, and free energy at 200, 300 and 400 °C with each gas at 1 bar, in eV": {"rev-vdW-DF2": [-3.32, -14.01, -15.5, -17.01], "r²SCAN+rVV10": [-1.7, -12.39, -13.88, -15.39], "optB88-vdW": [-2.78, -13.46, -14.96, -16.47], "RPBE": [2.72, -7.97, -9.46, -10.97]}, "agreement": "The functionals agree on the sign at 300 °C, where they differ by up to 6.04 eV, or 45% of its mean size."}, "O3": {"reaction": "1.085 W(s) + O3(g) → 0.06383 W17O47(s)", "electronic energy, and free energy at 200, 300 and 400 °C with each gas at 1 bar, in eV": {"rev-vdW-DF2": [-10.59, -9.59, -9.39, -9.2], "r²SCAN+rVV10": [-11.29, -10.28, -10.08, -9.89], "optB88-vdW": [-11.06, -10.06, -9.86, -9.67], "RPBE": [-9.61, -8.6, -8.4, -8.21]}, "agreement": "The functionals agree on the sign at 300 °C, where they differ by up to 1.68 eV, or 18% of its mean size."}}, "decomposition_in_the_gas": {"method": "Single points in Gaussian bases in our DFT code, on PBE0-D3(BJ) structures, for the single steps that a search with the learned potential OrbMol-v2 found likeliest. Saddles have transition-state theory's rates, and bonds that break without one a ceiling, from rejoining at every collision. The rates are for 10 Pa of the vapour in 100 Pa of N2, and are forward ones alone, so less is lost where the products rejoin. Surfaces, chains and routes of several steps aren't counted, and can be far faster. Against 5 measured rates of silanes' and aluminium alkyls' eliminations at high pressure, the rates were off by a mean factor of 18.1 in ωB97M-V, 19.8 in PBE0-D3(BJ) and 86.0 in r²SCAN-D4. As free-energy barriers, in ωB97M-V, 8 differences between them of over 0.2 eV (0.68 on average) were 29% off, and 100% had the right sign. So ωB97M-V missed our pass mark (tenfold, with differences under 50% off and 85% right in sign). No transition metal's rate was checked, nor the slowing at low pressure. These rates aren't in the simulation.", "W((CH3)3CN)2(N(CH3)2)2": {"fastest_at_400_°C": "W((CH3)3CN)2(N(CH3)2)2 → W((CH3)3CN)2(CH3NCH2) + HN(CH3)2", "log10 of the calculated channels' forward rate per second at 200, 300 and 400 °C": {"ωB97M-V": [-10.3, -5.3, -1.9], "PBE0-D3(BJ)": [-10.3, -5.1, -1.4], "r²SCAN-D4": [-8.5, -3.5, -0.1], "ωB97M(2)": [-10.2, -5.3, -1.8]}}, "O3": {"fastest_at_400_°C": "O3 → O2 + O", "log10 of a ceiling on the calculated channels' forward rate per second at 200, 300 and 400 °C": {"ωB97M-V": [0.5, 1.8, 2.7], "PBE0-D3(BJ)": [0.5, 1.8, 2.7], "r²SCAN-D4": [-1.4, 0.2, 1.4], "ωB97M(2)": [0.3, 1.6, 2.5], "CCSD(T)": [-1.6, 0.1, 1.3]}}}}, "simulated_growth": {"about": "Simulated every 25 °C. Growth is the metal's atoms a nm² in the last cycle, and counts from 0.15. It's unlimited, as in chemical vapour deposition, if it's over 30 or if a dose of the precursor by itself still deposits over a quarter as much after 200 to 1,900 s of it, on the shared steps, which lack any traps or routes that this cycle's add. That deposit may then still be changing, by tenfold or more. What one reactant deposits otherwise is named at about that share, and etching is a net loss of the metal. Such rates assume an endless supply of gas. Self-limited growth needn't be saturated, since the cycle may clear the residues that stop a reactant by itself. A window is where growth is self-limited, the metal's share of the deposit is within 9 at.% of the film's, the precursor doesn't go on depositing with its residues, and no foreign solid is named. One is named only if it's favoured at the end of every dose (in unlimited growth, of the precursor's), among the elements and the incomplete set of compounds, nearly all binary, that were calculated. The face also has to hold over one atom a nm² of each of its foreign elements, even if only in whole ligands, so a solid may be favoured within a window too. Of several, the one that gains most for each of its atoms is named, though another may be more stable. All four functionals put every checked deposition from a halide, a carbonyl or RuO4 too far uphill, by about half of its enthalpy's mean size, so a lack of growth, or etching, may be false even where they agree.", "doubt": "With O2 or O3 alone, all 12 checked published processes of Co, Cu, Ni and W gave oxides, which can't grow in these cycles, so the growth of metallic W is probably false. The precursor's carbon has no sink in the model's main runs, so any that stays shuts the face, and limits the growth by assumption. A lack of deposition by the precursor alone, or a window's upper end, is therefore no sign that it's stable. In the other limit, if its carbon can also become graphite with no barrier, which may be too easy, the precursor alone first goes on depositing at 450 °C in rev-vdW-DF2. Only bare C atoms and chains become graphite, so any other fragments can jam the face, and delay that by over 100 K. Near or below the simulated amounts of O*, DFT's layers rebuild the face or react, so their saturation is unsure, and a real face may go on reacting.", "rev-vdW-DF2": {"outcomes": {"50 to 450 °C": "no growth of W, with solid W17O47 favoured", "475 to 650 °C": "self-limited growth"}, "°C": [100, 150, 200, 250, 300, 350, 400], "W in a cycle": [0, 0, 0, 0, 0, 0, 0], "W from the precursor alone, with no sink for its carbon": [0, 0, 0, 0, 0, 0, 0], "W from the precursor alone, if its residues can form solids, and its carbon graphite, with no barrier": [0, 0, 0, 0, 0, 0, 0.022], "C left in broken ligands by its first dose": [12, 12, 11, 10, 10, 9.5, 9.0], "at_400_°C_where_the_cycles_give_no_growth": {"left_on_each_nm2": {"O*": 19, "WO((CH3)3CN)*": 1.5, "WO(N(CH3)2)*": 0.83, "N*": 0.47}, "most_limiting_step": "The face is still slowly filling with C, of which the doses remove less than they bring."}}, "r²SCAN+rVV10": {"outcomes": {"50 to 125 °C": "no growth of W, with solid W17O47 favoured", "150 °C": "no growth of W, with solid WO3 favoured", "175 °C": "no growth of W, with solid W17O47 favoured", "200 °C": "no growth of W, with solid WO3 favoured", "225 to 500 °C": "no growth of W, with solid W17O47 favoured", "525 to 650 °C": "self-limited growth"}, "°C": [100, 150, 200, 250, 300, 350, 400], "W in a cycle": [0, 0, 0, 0, 0, 0, 0], "W from the precursor alone, with no sink for its carbon": [0, 0, 0, 0, 0, 0, 0], "W from the precursor alone, if its residues can form solids, and its carbon graphite, with no barrier": [0, 0, 0, 0, 0, 0, 0], "C left in broken ligands by its first dose": [11, 12, 11, 10, 10, 9.8, 9.5], "at_400_°C_where_the_cycles_give_no_growth": {"left_on_each_nm2": {"O*": 19, "N*": 5.0, "WO(N(CH3)2)*": 0.84, "WO((CH3)3CN)*": 0.14}, "most_limiting_step": "The face is still slowly filling with C, of which the doses remove less than they bring."}}, "optB88-vdW": {"outcomes": {"50 to 450 °C": "no growth of W, with solid W17O47 favoured", "475 to 650 °C": "self-limited growth"}, "°C": [100, 150, 200, 250, 300, 350, 400], "W in a cycle": [0, 0, 0, 0, 0, 0, 0], "W from the precursor alone, with no sink for its carbon": [0, 0, 0, 0, 0, 0, 0], "W from the precursor alone, if its residues can form solids, and its carbon graphite, with no barrier": [0, 0, 0, 0, 0, 0, 0.022], "C left in broken ligands by its first dose": [9.0, 12, 11, 10, 9.8, 9.5, 8.8], "at_400_°C_where_the_cycles_give_no_growth": {"left_on_each_nm2": {"O*": 19, "WO((CH3)3CN)*": 1.8, "WO(N(CH3)2)*": 0.55, "N*": 0.32}, "most_limiting_step": "The face is still slowly filling with C, of which the doses remove less than they bring."}}, "RPBE": {"outcomes": {"50 to 150 °C": "no growth of W, with solid WO3 favoured", "175 °C": "no growth of W, with solid W17O47 favoured", "200 °C": "no growth of W, with solid WO3 favoured", "225 °C": "no growth of W, with solid W17O47 favoured", "250 to 275 °C": "no growth of W, with solid WO3 favoured", "300 to 475 °C": "no growth of W, with solid W17O47 favoured", "500 to 650 °C": "no growth of W"}, "°C": [100, 150, 200, 250, 300, 350, 400], "W in a cycle": [0, 0, 0, 0, 0, 0, 0], "W from the precursor alone, with no sink for its carbon": [0, 0, 0, 0, 0, 0, 0], "W from the precursor alone, if its residues can form solids, and its carbon graphite, with no barrier": [0, 0, 0, 0, 0, 0, 0], "C left in broken ligands by its first dose": [1.1, 0.96, 1.1, 2.8, 2.0, 1.3, 0.81], "at_400_°C_where_the_cycles_give_no_growth": {"left_on_each_nm2": {"O*": 14, "N*": 4.2, "WO((CH3)3CN)*": 0.081}, "most_limiting_step": "The face is still slowly filling with N, of which the doses remove less than they bring."}}, "rev-vdW-DF2, if every adsorbate crowds every other": {"50 to 150 °C": "no growth of W, with solid W17O47 favoured", "175 to 200 °C": "no growth of W, with solid C favoured", "225 to 650 °C": "no growth of W, with solid W17O47 favoured"}}, "one_simulated_cycle": {"about": "Cycle 20 of rev-vdW-DF2's simulation at 475 °C, on each nm². Only the largest amounts are given.", "doses": [{"dose": "W((CH3)3CN)2(N(CH3)2)2", "gases_given_off_less_taken_up": {"H2(g)": 4.3, "CO2(g)": 1.4, "CO(g)": 1.0, "N2(g)": 0.56, "W((CH3)3CN)2(N(CH3)2)2(g)": -0.29, "CH3C(CH2)CH3(g)": 0.0065}, "left_after_its_purge": {"O*": 13, "N*": 6.5, "C2*": 0.46, "C*": 0.068}}, {"dose": "O3", "gases_given_off_less_taken_up": {"O2(g)": 21000000, "O3(g)": -14000000, "CO2(g)": 0.99, "NO(g)": 0.013, "N2(g)": 0.011}, "left_after_its_purge": {"O*": 17, "N*": 6.4}}]}, "simulated_window_up_to_400_°C": {"rev-vdW-DF2": "none", "r²SCAN+rVV10": "none", "optB88-vdW": "none", "RPBE": "none", "agreement": "No functional has one.", "rev-vdW-DF2, if every adsorbate crowds every other": "none", "solids_within_a_cycle": "At 475 °C rev-vdW-DF2 favours solid WC after W((CH3)3CN)2(N(CH3)2)2, by 0.25 eV an atom; and W17O47 after O3, by 1.75 eV an atom. The model keeps such atoms on top, for another dose to remove, so a real film may be less pure, or that solid."}}